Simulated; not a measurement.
{"formula": "Fe3(PO4)2", "space_group": "P2_1/c", "property": "orbital make-up of the electronic states", "method": {"name": "r²SCAN+U (U = 2.5 eV on Fe), with Löwdin's projections of the states", "program": "our DFT code", "known_error": "In our tests on eleven compounds of Cr to Ni, VASP's U, which acts on other orbitals than our DFT code's, gave the d states 1 to 9 points more of the valence edge, in one made the lowest empty state another band's, and moved the d states' centre up by up to 0.4 eV and the anion's p down by up to 0.6 in the five where those were compared, while another choice of orbitals often changes a share by 10 to 60% of itself."}, "notes": ["Our DFT code projects the states on free atoms' orbitals, made orthogonal by Löwdin's method, and our own script averages over energy, so counts and shares are approximate.", "A shell's centre is the mean energy of the middle 80% of its filled states, over all its element's atoms, and its marks are the means around their 10% and 90% points. Its count includes its share of the bonds, so a formally empty shell has one too.", "What a shell has below the lowest energy that is counted, as in the 2s bands of N, O and F, is left out, so its count can be short.", "Energies are from the valence-band top, and states are counted down to −12 eV. A shell may have gaps between its marks, so its centre is a mean and needn't be a level. Weight in a distant band can pull a mark far out, and the centre too.", "The U lowers the filled states of the shell that it acts on and raises the empty ones, so these figures depend on its size.", "The shares of the highest filled and the lowest empty state are means over any states that are degenerate with them. Those within 0.3 eV can differ, since a flatter band nearby can outweigh that state.", "The rest of the states lies in shells that aren't named, such as most elements' outer s, or in no orbital, as between the atoms. Most metals' empty p shells aren't projected on, so their neighbours' counts and shares take in part of that weight.", "The remaining notes are on the crystal's structure and ground state.", "In our tests on oxides, the gap in r²SCAN with a U missed measured ones by 0.5 eV on average, and was about as often too wide as too narrow.", "r²SCAN+U can choose the wrong magnetic order, or give one to a crystal that really has none."], "caution": "The crystal's structure or ground state is in some doubt; see the notes after the results.", "values": {"filled_shells": {"Fe 3d": {"electrons_per_atom": 6.2, "centre_eV": -3.28, "lower_mark_eV": -6.1, "upper_mark_eV": -0.3}, "P 3p": {"electrons_per_atom": 1.0, "centre_eV": -6.9, "lower_mark_eV": -7.9, "upper_mark_eV": -3.9}, "O 2p": {"electrons_per_atom": 5.1, "centre_eV": -4.71, "lower_mark_eV": -8.0, "upper_mark_eV": -2.1}}, "shares_within_0.3_eV_of_the_valence_band_top_percent": {"Fe 3d": 92, "O 2p": 6, "the rest": 1}, "shares_within_0.3_eV_of_the_conduction_band_bottom_percent": {"Fe 3d": 91, "O 2p": 3, "the rest": 5}, "shares_of_the_highest_filled_state_percent": {"Fe 3d": 90, "O 2p": 8, "the rest": 1}, "shares_of_the_lowest_empty_state_percent": {"Fe 3d": 95, "O 2p": 2, "the rest": 3}, "other_spins_edge_below_the_valence_band_top_eV": 0.03, "other_spins_edge_above_the_conduction_band_bottom_eV": 0.03, "top_and_bottom_have_opposite_spins": true}, "structure": {"cell": {"a": 6.053, "b": 4.806, "c": 10.444, "beta": 90.87}, "sites": [["Fe", "2a", 0, 0, 0], ["Fe", "4e", 0.2645, 0.0168, 0.7174], ["P", "4e", 0.2382, 0.5655, 0.8992], ["O", "4e", 0.0287, 0.7105, 0.8374], ["O", "4e", 0.2204, 0.2473, 0.8968], ["O", "4e", 0.2478, 0.6817, 0.0362], ["O", "4e", 0.4282, 0.6723, 0.8166]], "relaxed_in": "r²SCAN+U (U = 2.5 eV on Fe)", "starting_structure": "a measured one from the Crystallography Open Database"}, "ground_state": {"method": "r²SCAN+U", "program": "our DFT code", "energy_above_hull_meV_per_atom": 0, "magnetic_order": "ferrimagnetic", "kind_of_order_is_decided_in_this_method": false}, "notes_on_the_results": {"notes": ["The remaining notes are on the crystal's structure and ground state.", "The magnetic order is undecided, since the lowest states are too close to rank with confidence.", "The electrons with a U may settle in several states, and this is the lowest that a search found in this cell."]}, "run_times": {"this_property": ["Our DFT code, r²SCAN+U single point with density of states (26 atoms, 60 k-points, 648-point k-mesh for the density of states, spin-polarised): 3.1 min on 16 vCPUs (AMD EPYC)."]}}